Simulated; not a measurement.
{"series": "Core levels after adsorption of O on Si₀.₅Ge₀.₅(100)", "what_changes": "how the surface is ended", "about": "These values are gathered from the members' own records, and the series may have further members that aren't given here. A pair of members is compared in the methods that have both. The methods disagree on it if two put it in opposite orders, each by more than any stated margin, and it's otherwise too close to tell if one is within that margin. Signs are counted likewise. A percentage is null where the mean size is within the margin. Agreement between methods doesn't show that they're right.", "quantities": [{"quantity": "O 1s binding energy from the clean face's vacuum level, in eV", "methods_and_checks": ["Plane-wave PAW DFT in VASP 6.6.1, as the difference of total energies with and without a core hole, corrected on a surface for the hole's periodic images. Each functional takes the same structure, which r²SCAN+rVV10 in our DFT code relaxed, mostly from a learned potential's proposal. Each element's binding energies are tied to one measured line, so the functionals' agreement on their size shows little, and it's their changes between members that test them. The runs have a frozen core, and on our test molecules r²SCAN's 2p shifts of Al, Si, P and S were on average 6 to 7% larger than all-electron PySCF's, by up to 0.6 eV, and some metals' were off by as large a share or more. A small shift whose initial- and final-state parts nearly cancel can be off by a larger one. A member with unlike atoms of an element gives the sort that its note names. Unless the quantity names an element, that atom can be of another element from one member to the next, as the one that binds comes first. Outside metals each face has its own zero, its vacuum level, so a change of binding energy between faces includes that of their potentials, and spectra wouldn't show it as it stands. Members can differ in their site and coverage, and their own records have the known errors."], "members": [{"member": "bare Si₀.₅Ge₀.₅(100), with buckled dimers (p(2×2))", "note": "1s of O, bonded to 2 Si of the surface", "r²SCAN": 536.12, "HSE06": 536.0, "PBEsol": 536.09}, {"member": "Si₀.₅Ge₀.₅(100)-(2×1), with one Cl on each dimer atom", "note": "1s of O, bonded to 2 Si of the surface", "r²SCAN": 537.17, "HSE06": 537.12, "PBEsol": 537.12}, {"member": "Si₀.₅Ge₀.₅(100)-(2×1), with one H on each dimer atom", "note": "1s of O, bonded to 2 Si of the surface", "r²SCAN": 535.86, "HSE06": 535.75, "PBEsol": 535.89}, {"member": "Si₀.₅Ge₀.₅(100), with OH on each dimer's Si and H on its Ge, on alternate sides of the row", "note": "1s of O, bonded to 2 Si of the surface", "r²SCAN": 535.61, "HSE06": 535.55, "PBEsol": 535.63}], "agreement": {"margin": 0.1, "all methods": {"on_each_member's_sign": {"agree": 4, "disagree": 0}, "on_each_pair's_order": {"agree": 6, "disagree": 0}}, "HSE06 against r²SCAN": {"on_each_member's_sign": {"agree": 4, "disagree": 0}, "on_each_pair's_order": {"agree": 6, "disagree": 0}, "mean_difference": -0.085, "mean_absolute_difference_as_percent_of_the_mean_size": 0.0, "mean_absolute_difference_in_changes_between_members_as_percent_of_their_mean_size": 5.3}, "PBEsol against r²SCAN": {"on_each_member's_sign": {"agree": 4, "disagree": 0}, "on_each_pair's_order": {"agree": 6, "disagree": 0}, "mean_difference": -0.0075, "mean_absolute_difference_as_percent_of_the_mean_size": 0.0, "mean_absolute_difference_in_changes_between_members_as_percent_of_their_mean_size": 5.9}}}, {"quantity": "shift from the substrate's own line, of a surface atom that the species has changed, in eV", "methods_and_checks": ["Plane-wave PAW DFT in VASP 6.6.1, as the difference of total energies with and without a core hole, corrected on a surface for the hole's periodic images. Each functional takes the same structure, which r²SCAN+rVV10 in our DFT code relaxed, mostly from a learned potential's proposal. Each element's binding energies are tied to one measured line, so the functionals' agreement on their size shows little, and it's their changes between members that test them. The runs have a frozen core, and on our test molecules r²SCAN's 2p shifts of Al, Si, P and S were on average 6 to 7% larger than all-electron PySCF's, by up to 0.6 eV, and some metals' were off by as large a share or more. A small shift whose initial- and final-state parts nearly cancel can be off by a larger one. A member with unlike atoms of an element gives the sort that its note names. Unless the quantity names an element, that atom can be of another element from one member to the next, as the one that binds comes first. Outside metals each face has its own zero, its vacuum level, so a change of binding energy between faces includes that of their potentials, and spectra wouldn't show it as it stands. Members can differ in their site and coverage, and their own records have the known errors."], "members": [{"member": "bare Si₀.₅Ge₀.₅(100), with buckled dimers (p(2×2))", "note": "2p3/2 of surface Si bonded to Si and Ge, and to O of the species; its own record has a doubt. Its energy was slow to settle, probably as electrons drifted into a level that the hole pulls down, so every functional's value may include some or all of that transfer.", "HSE06": 1.22, "PBEsol": 0.98}, {"member": "Si₀.₅Ge₀.₅(100)-(2×1), with one Cl on each dimer atom", "note": "2p3/2 of surface Si bonded to Cl and 2 Ge, and to O of the species", "r²SCAN": 1.59, "HSE06": 1.56, "PBEsol": 1.41}, {"member": "Si₀.₅Ge₀.₅(100)-(2×1), with one H on each dimer atom", "note": "2p3/2 of surface Si bonded to H and 2 Ge, and to O of the species", "HSE06": 1.06, "PBEsol": 0.95}, {"member": "Si₀.₅Ge₀.₅(100), with OH on each dimer's Si and H on its Ge, on alternate sides of the row", "note": "2p3/2 of surface Si bonded to O and 2 Ge, and to O of the species", "r²SCAN": 1.65, "HSE06": 1.61, "PBEsol": 1.48}]}]}